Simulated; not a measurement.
{"formula": "NpRh2Si2", "space_group": "I4/mmm", "property": "orbital make-up of the electronic states", "method": {"name": "r²SCAN, with Löwdin's projections of the states", "program": "our DFT code", "known_error": "In our tests on 61 crystals, our DFT code and VASP agreed within 0.05 eV on a centre and 1 point on a share nine times in ten, but another choice of orbitals often changes a share by 10 to 60% of itself, and typically moves a centre by 0.1 eV, or by 0.3 for an early metal's d and 0.7 for a metal's p."}, "notes": ["Our DFT code projects the states on free atoms' orbitals, made orthogonal by Löwdin's method, and our own script averages over energy, so counts and shares are approximate.", "A shell's centre is the mean energy of the middle 80% of its filled states, over all its element's atoms, and its marks are the means around their 10% and 90% points. Its count includes its share of the bonds, so a formally empty shell has one too.", "Energies are from the Fermi level, and states are counted down to −12 eV, or −17 for Np 6d and Si 3p. A shell may have gaps between its marks, so its centre is a mean and needn't be a level. Weight in a distant band can pull a mark far out, and the centre too.", "In reality the 5f states of Np are much changed by spin–orbit coupling and by correlation, which are left out, so their figures are only a rough guide.", "Densities of states are of both spins, and are converged to about 5%, except beside narrow peaks and in dips. Those at the Fermi level are averaged over about 0.1 eV, so beside a steep edge they take in its tail.", "The rest of the states lies in shells that aren't named, such as most elements' outer s, or in no orbital, as between the atoms. Most metals' empty p shells aren't projected on, so their neighbours' counts and shares take in part of that weight.", "The d shell of Np is wide enough to take in part of the neighbours' states, so its weight in the filled states and at the Fermi level can be too high.", "The remaining notes are on the crystal's structure and ground state.", "A partly filled 5f shell has several states in r²SCAN, and a calculation can end in one that is up to 0.1 eV per atom above the lowest, with another gap and another ranking of the magnetic orders. In our tests, r²SCAN's volumes for metals with moments on uranium, plutonium or americium ran from 6% too small to 15% too large.", "The ground state's moments on neptunium are the spins alone, without the orbital moments that spin–orbit coupling brings. The real moments on neptunium, and their order, may be quite different, and in many such metals they vanish.", "DFT can miss strong correlation in the 5f bands of neptunium, so the real states at the Fermi level may be quite different.", "r²SCAN can give a metal moments that are too large, or that the real one lacks, and can choose the wrong order."], "caution": "The crystal's structure or ground state is in some doubt; see the notes after the results.", "structure": {"cell": {"a": 4.067, "c": 10.056}, "sites": [["Np", "2a", 0, 0, 0], ["Rh", "4d", 0, 0.5, 0.25], ["Si", "4e", 0, 0, 0.3779]], "relaxed_in": "r²SCAN", "starting_structure": "a calculated one from the Materials Project"}, "values": {"filled_shells": {"Np 6d": {"electrons_per_atom": 2.5, "centre_eV": -3.24, "lower_mark_eV": -8.5, "upper_mark_eV": -0.4}, "Np 5f": {"electrons_per_atom": 4.1, "centre_eV": -0.87, "lower_mark_eV": -2.1, "upper_mark_eV": -0.4}, "Rh 4d": {"electrons_per_atom": 8.3, "centre_eV": -3.4, "lower_mark_eV": -5.6, "upper_mark_eV": -1.6}, "Si 3p": {"electrons_per_atom": 2.7, "centre_eV": -3.87, "lower_mark_eV": -6.4, "upper_mark_eV": -1.0}}, "states_at_the_fermi_level_per_eV_per_atom": 0.54, "mean_states_per_eV_per_atom_in_ranges_from_the_fermi_level": {"−1.5 to 0 eV": 0.94, "−0.3 to 0 eV": 0.62, "0 to 0.3 eV": 0.46, "0 to 1.5 eV": 0.8}, "shares_at_the_fermi_level_percent": {"Rh 4d": 32, "Np 6d": 25, "Si 3p": 18, "Np 5f": 18, "the rest": 7}, "states_at_the_fermi_level_per_eV_per_atom_of_its_element": {"Np 6d": 0.69, "Np 5f": 0.48, "Rh 4d": 0.43, "Si 3p": 0.25}}, "ground_state": {"method": "r²SCAN", "program": "our DFT code", "energy_above_hull_meV_per_atom": 0, "magnetic_order": "antiferromagnetic"}, "notes_on_the_results": {"notes": ["Within 1.5 eV of the Fermi level the density of states, per eV and atom and averaged over about 0.1 eV, is highest (1.59) at −0.85 eV. It stays above half of that from −1.23 to −0.48 eV. Within 1.5 eV of the Fermi level it is lowest (0.45) at +0.20 eV.", "The remaining notes are on the crystal's structure and ground state.", "Learned potentials relaxed some other structures of this formula and put them higher, and DFT didn't calculate them, so one may still be lower."]}, "run_times": {"this_property": ["Our DFT code, r²SCAN single point with density of states (10 atoms, 500 k-points, 2,601-point k-mesh for the density of states, spin-polarised): 7.8 min on 16 vCPUs (AMD EPYC)."]}}